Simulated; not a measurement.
{"formula": "CdPdF6", "space_group": "R-3", "property": "point defect", "of": {"defect": "Ag on Cd's site"}, "method": {"name": "HSE06 supercell at one k-point, with the atoms held where r²SCAN left them after a search in PBEsol, and corrected for its size", "program": "VASP 6.6.1, with our DFT code for the band gap and the permittivities, and pydefect 0.10.1 for the correction"}, "notes": ["Charges from +1 to −3 were calculated, in a supercell of 64 atoms whose images lie 10.2 Å apart. There, at one mean-value k-point, away from Γ, VASP relaxed 15 defect structures with PBEsol, and then, with r²SCAN, the best at each charge that the defect held. A relaxation stops, often at its first step in the second functional, once it is predicted to gain under 4 meV more in the first or 8 meV in the second, and that gain is counted. One that runs out of steps may have up to 50 meV left. The size correction (after Kumagai and Oba) uses a static permittivity of 5.4 to 6.2 by axis.", "Where Ag has a partly filled d or f shell, its levels are less sure, since its structures and spins come from semilocal functionals, and a hybrid too can misplace such a shell.", "Each charge's spin was chosen at a k-point that splits degenerate levels, and in PBEsol unless another came close there, so a higher one may be the true one. Only the nearest neighbours are listed, so longer bonds may be left out.", "In such a compound of Pd, HSE06's gap may be too wide as well as too narrow, and the levels' depths err with it.", "The remaining notes are on the crystal's structure and ground state.", "In our tests on compounds of Rh, Ir, Pd, Pt or Au with oxygen or a halogen, the gap in r²SCAN was typically 30 to 50% narrower than HSE06's, which may itself be too wide."], "caution": "Some of these results are doubtful; see the notes after them.", "values": {"host_band_gap_eV": 4.08, "stable_charges": [1, 0, -1], "transition_levels": [{"charges": "+1/0", "above_valence_band_eV": 0.7, "below_conduction_band_eV": 3.38}, {"charges": "0/-1", "above_valence_band_eV": 2.85, "below_conduction_band_eV": 1.24}]}, "structure": {"cell": {"a": 5.085, "c": 14.476}, "sites": [["Cd", "3a", 0, 0, 0], ["Pd", "3b", 0, 0, 0.5], ["F", "18f", 0.0217, 0.3673, 0.0892]], "relaxed_in": "r²SCAN", "starting_structure": "a calculated one from the Materials Project"}, "ground_state": {"method": "r²SCAN", "program": "our DFT code", "energy_above_hull_meV_per_atom": 0, "magnetic_order": "none"}, "notes_on_the_results": {"notes": ["VASP then ran HSE06 on three of the defect's structures and on the perfect cell, with the atoms held. Those are the states that were stable in r²SCAN or might become so, with any other spin that lay lowest in PBEsol but that neither of the two could hold, and the hybrid hasn't tested any other charge. The valence-band top is the perfect cell's highest level, moved by r²SCAN's step from its k-point to the true top, and the gap of 4.1 eV is HSE06's by our DFT code.", "As the Fermi level rises through the gap, the defect's charge goes from +1 to 0, then −1. (+1/0) lies 0.70 eV above the valence-band top and 3.38 eV below the conduction-band bottom. (0/−1) lies 2.85 eV above the valence-band top and 1.24 eV below the conduction-band bottom.", "Counting from the valence-band top, the study from r²SCAN's energies, in the same gap, has (+1/0) at 1.37 eV; (0/−1) at 2.68 eV.", "At a charge of −1, it has 6 F at 2.23 Å, where Cd had 6 F at 2.23 Å. At a charge of 0, with one unpaired electron and 68% of the atoms' spin on one Ag, it has 6 F at 2.13 to 2.29 Å, where Cd had 6 F at 2.23 Å. At a charge of +1, with two unpaired electrons and 46% of the atoms' spin on one Ag, it has 6 F at 2.16 Å, where Cd had 6 F at 2.23 Å.", "At a charge of +1, HSE06 leaves a force of 0.9 eV/Å, net of any in the perfect cell, on an atom, so that state might gain up to some tenths of an eV by relaxing."], "on_the_method": {"known_error": "Only two deep acceptors' levels were checked, which were 0.06 and 0.13 eV deeper than measured."}}, "run_times": {"this_property": ["Our DFT code, r²SCAN single point (8 atoms, 98 k-points): 5 s on 4 vCPUs (Intel Xeon).", "Our DFT code, HSE06 single point with band energies (8 atoms, 98 k-points, bands at 1 k-point): 40 s on 16 vCPUs (Intel Xeon).", "Our DFT code, r²SCAN single point with band energies (8 atoms, 196 k-points, bands at 4 k-points): 10 s on 4 vCPUs (Intel Xeon).", "Our DFT code, r²SCAN DFPT Γ-point phonons, permittivity and Born charges with their ground state (8 atoms, 162 k-points, further k-points of its own for the field's response): 20 s on 16 vCPUs (Intel Xeon).", "pydefect, finite-size charge corrections, 17 runs: 1 to 4 s each on 4 vCPUs, summing to 46 s.", "Its runs, timed or not, include those on the perfect crystal, and the semilocal search for the defect's structures."]}}